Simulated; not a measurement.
{"formula": "PdPtS4", "space_group": "C2/m", "property": "band gap under pressure", "method": {"name": "r²SCAN+rVV10, from cells of slightly less and more volume with the shape and atoms relaxed, at 0 K", "program": "dft", "known_error": "In our tests of r²SCAN on nine mostly stiff crystals without moments, the gap's dE/d ln V was on average 1.0 eV from the measured one and its dE/dP 7 meV per GPa, though a soft crystal's error per GPa can be many times that."}, "notes": ["Its molecules, chains or layers are only weakly bound to one another, so the modulus, and any slope per GPa, is rough.", "The slopes leave out spin–orbit coupling, which can change them."], "caution": "The crystal's structure or ground state is in some doubt; see the notes after the results.", "structure": {"cell": {"a": 11.218, "b": 3.518, "c": 6.09, "beta": 100.44}, "sites": [["Pd", "2a", 0, 0, 0], ["Pt", "2d", 0, 0.5, 0.5], ["S", "4i", 0.1134, 0, 0.372], ["S", "4i", 0.3864, 0, 0.1294]], "relaxed_in": "r²SCAN+rVV10", "starting_structure": "a calculated one from the Alexandria database"}, "values": {"gap_slope_with_pressure_meV_per_GPa": -164, "gap_slope_with_log_volume_eV": 5.39, "least_direct_gap_slope_with_log_volume_eV": 2.18, "hydrostatic_bulk_modulus_GPa": 32.9}, "ground_state": {"method": "r²SCAN+rVV10", "program": "dft", "energy_above_hull_meV_per_atom": 58, "band_gap_eV": 0.67, "band_gap_with_spin_orbit_eV": 0.68, "magnetic_order": "none"}, "notes_on_the_results": {"notes": ["With 2% less and more volume (steps of 0.02 in ln V), and the shape and atoms relaxed, the pressure changes by +0.74 and −0.57 GPa, which is a bulk modulus of 32.9 GPa. Each 1% of volume changes a by 0.80%, b by 0.09% and c by 0.09%, and the angles too.", "The r²SCAN+rVV10 gap changes by −112 meV when squeezed and by +104 meV when stretched, so dE/d ln V is 5.39 eV and dE/dP is −163.7 meV per GPa.", "The least direct gap changes by −45 meV when squeezed and by +43 meV when stretched, so its dE/d ln V is 2.18 eV and its dE/dP is −66.3 meV per GPa.", "The remaining notes are on the crystal's structure and ground state.", "At its size, the gap in r²SCAN+rVV10 is typically 20 to 40% too narrow, by our tests, and can be under half the real one."]}, "run_times": {"this_property": ["r²SCAN+rVV10 relaxation in a fixed cell, 9 runs (6 atoms, 384 k-points): from 5 s (1 step) to 11 s (3 steps) on 16 vCPUs (AMD EPYC), summing to 80 s.", "r²SCAN+rVV10 single point with band energies, 3 runs (6 atoms, 200 k-points): from 9 s (bands at 67 k-points) to 11 s (bands at 68 k-points) on 4 vCPUs (AMD EPYC), summing to 30 s.", "Together these used 23 vCPU-minutes."]}}